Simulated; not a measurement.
{"formula": "FeCl2", "space_group": "C2/m", "property": "one free layer's structure and bands, and the energy to peel it off the crystal", "method": {"name": "r²SCAN+U+rVV10 (U = 2.5 eV on Fe), with HSE06 for the gap that is marked so", "program": "dft", "known_error": "Layers with moments or a Hubbard U are all but untested against measurement, and in our tests of r²SCAN+rVV10 on others its exfoliation energies lay within the wide scatter of measurements for three crystals and 35% under the one measurement for a fourth, the gaps of 11 monolayers were on average a fifth narrower than tunnelling spectra give on a substrate (which itself narrows them), and the ionisation energies of three dichalcogenides were within 0.15 eV of the usual values on a substrate, so that with the narrow gaps their affinities came out 0.4 to 0.6 eV too large, while wide-gap BN's ionisation energy was 1.5 eV too small. Those tests were all without HSE06."}, "notes": ["Here k is in the reciprocal vectors of the layer's cell.", "The layer's gap and levels depend on the Hubbard U, and on the program: in our tests on three such layers, two programs' gaps differed by 0.03 to 0.5 eV.", "The layer's values leave out spin–orbit coupling.", "The free layer keeps the order of spins that it has within the crystal, though the crystal as a whole is antiferromagnetic, and no other was tried.", "The shortest contact between the crystal's layers is Cl–Cl.", "The layer was relaxed with about 14 Å of vacuum between its images, keeping its symmetry, and wasn't tested for distortions or unstable vibrations. Its cell is converged to about 0.3% by its stress, with any steps made between relaxations in fixed cells.", "The space group and the ground state are the bulk crystal's, as are the sizes of the errors in the later notes, though their warnings about the method hold for the layer too.", "The remaining notes are on the crystal's structure and ground state.", "In our tests on five chlorides and bromides, the gap in r²SCAN with a U was up to 1.5 eV too narrow.", "r²SCAN+U+rVV10 can choose the wrong magnetic order, or give one to a crystal that really has none.", "With a U, an order of the d orbitals can distort a crystal far more than it really does."], "caution": "Some of these results are doubtful; see the notes after them.", "structure": {"free_layer": {"layer_group_in_its_standard_setting": "c2/m11", "cell": {"a": 3.543, "b": 3.606, "gamma": 119.42}, "columns": ["element", "x", "y", "height_Å", "moment_within_its_sphere_μB"], "atoms": [["Fe", 0.0, 0.0, 0.0, 3.62], ["Cl", 0.3344, 0.6688, -1.384, 0.09], ["Cl", 0.6656, 0.3312, 1.384, 0.09]], "relaxed_in": "r²SCAN+U+rVV10 (U = 2.5 eV on Fe)"}, "bulk_crystal": {"cell": {"a": 6.283, "b": 3.543, "c": 5.809, "beta": 90.01}, "sites": [["Fe", "2a", 0, 0, 0], ["Cl", "4i", 0.3343, 0, 0.7622]], "relaxed_in": "r²SCAN+U+rVV10 (U = 2.5 eV on Fe)", "starting_structure": "a calculated one from the Materials Project"}}, "values": {"exfoliation_energy_meV_per_Å2": 13.1, "exfoliation_energy_meV_per_atom": 49, "layer_band_gap_eV": 2.6, "layer_gap_is_direct": null, "layer_least_direct_gap_within_one_spin_eV": 2.65, "layer_least_direct_gap_at": "k = (0, 0.5)", "layer_band_gap_hse06_eV": 3.18, "layer_ionisation_energy_eV": 7.09, "layer_electron_affinity_eV": 4.49, "layer_magnetic_order": "ferromagnetic", "layer_net_moment_μB_per_formula_unit": 4.0, "layer_thickness_between_outermost_nuclei_Å": 2.77, "layer_strain_when_freed_percent": 0.0, "layer_spacing_in_the_crystal_Å": 5.81, "shortest_contact_between_layers_Å": 3.68}, "ground_state": {"method": "r²SCAN+U+rVV10", "program": "dft", "energy_above_hull_meV_per_atom": 0, "magnetic_order": "antiferromagnetic"}, "notes_on_the_results": {"notes": ["The layer's gap comes out indirect, with its valence top at a point near k = (0.57, −0.29) and its conduction bottom at k = (0, 0.5), but by under 0.1 eV, too little for the method to settle.", "In HSE06, by the DFT code, at the same positions and without spin–orbit coupling, the layer's gap is 3.18 eV. The crystal's gap in HSE06 is 3.17 eV.", "Its electrons with a Hubbard U keep the orbitals that they fill in the crystal.", "The remaining notes are on the crystal's structure and ground state.", "The crystal's relaxation began in space group P-3m1 with 3 atoms in the primitive cell, and didn't keep that symmetry.", "Learned potentials relaxed some other structures of this formula and put them higher, and DFT didn't calculate them, so one may still be lower."]}, "run_times": {"this_property": ["r²SCAN+U+rVV10 single point, 6 runs (spin-polarised): from 10 s to 32 s (both of those: 6 atoms, 147 k-points) on 4 vCPUs (AMD EPYC), summing to 1.7 min.", "r²SCAN+U+rVV10 single point (6 atoms, 147 k-points, spin-polarised): 15 s on 16 vCPUs (AMD EPYC).", "r²SCAN+U+rVV10 relaxation in a fixed cell, 3 runs (3 atoms, 49 k-points, spin-polarised, cell with vacuum, 3 steps): 16 to 18 s each on 4 vCPUs (AMD EPYC), summing to 51 s.", "r²SCAN+U+rVV10 single point with band energies, 2 runs (3 atoms, 49 k-points, spin-polarised, cell with vacuum): 17 s (bands at 27 k-points) and 37 s (bands at 101 k-points) on 4 vCPUs (AMD EPYC).", "HSE06 single point with band energies, 2 runs (bands at 2 k-points, spin-polarised): 27 s (3 atoms, 36 k-points, cell with vacuum) and 28 s (6 atoms, 60 k-points) on 16 vCPUs (AMD EPYC).", "Together these used 32 vCPU-minutes."]}}